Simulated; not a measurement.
{"property": "formation energy and charge levels of a defect in a 2D semiconductor or insulator", "host": "monolayer InSe (GaSe type)", "formula": "InSe", "defect": "P on a site of In", "symbol": "P_In", "series": ["Atoms on a site of In, in monolayer InSe, with what is put in changing", "Monolayers with P on the site of a cation, with the host changing"], "method": "Plane-wave PAW DFT in our DFT code, on a free-standing monolayer that repeats only in its plane, with no symmetry and no vibrations. r²SCAN+rVV10 made 82 rough relaxations in a cell of 36 sites at one k-point, from different sites, remade bonds, random moves and net spins, and from the lowest neutral shapes among 120 relaxations in the learned potential PET-MAD and in another. r²SCAN+rVV10 relaxed the lowest few at each charge in the main cell of 144 sites at Γ, and HSE06, which has no dispersion here, relaxed the lowest few of those, and each charge's shape at the next. r²SCAN+rVV10 also tried HSE06's lowest. rev-vdW-DF2 relaxed only r²SCAN+rVV10's lowest, or failing that HSE06's. Each of these three functionals has its own lattice, which is held. Forces were brought under 0.025 eV/Å. The charges from −2 to +2 were tried. The screened hybrid is a single point on HSE06's structure. It is r²SCAN with a share of exact exchange that follows the sheet's calculated screening, from 14% at short range to 100% at long range. Spin–orbit coupling is only in the values that name it, which are single points with any moment along the normal. Each listed charge's lowest state in the main cell was tested by our DFT code's search for lower electronic states. A charged cell is corrected to a lone defect by our own form of the dielectric-slab correction (after Komsa and others, Phys. Rev. X 4, 031044), with r²SCAN+rVV10's static polarisabilities and the far atoms' potentials. The large cell has 256 sites.", "lab_check_and_known_error": "This kind missed its lab check for levels, sites and ionisation energies, and passed it for the type of doping. The levels were measured by tunnelling in Mo and W dichalcogenides on substrates, while these sheets are free, and are themselves uncertain by 0.1 to 0.35 eV. With spin–orbit shifts added, HSE06's one-electron levels missed 21 measured depths by 0.30 eV on average (14% of the gap, against a mark of 10%), mostly by being shallower, and ordered 87% of clearly different pairs rightly. Its charge transition levels missed 12 by 0.29 eV (15%), the screened hybrid's by 0.27 (14%), and both ordered only 55% rightly. HSE06 had the measured type of doping in 24 of 26 cases, and the site, shape or spin in 10 of 14, some of them measured on thicker crystals, and two hosts' ionisation energies missed by 3% on average. Before doubtful measurements were set aside those were 25 of 29, 10 of 15 and, for three hosts, 6%. No formation energy was checked against a measurement. In r²SCAN+rVV10, and mostly in Mo and W dichalcogenides, a cell about twice as large moved formation energies and levels by 0.02 eV on average (under 1% of the mean energy or gap), though a shallow carrier's can move by 0.2. In that functional VASP repeated 49 formation energies to 0.02 eV on average (0.7% of their mean size), and 99 levels to under 0.01 eV (0.3% of the gap). In 59 cases from across this kind, a search with three times the starts found an HSE06 state that was over 0.1 eV lower (4% of a typical gap) at 10 of 195 charges, by up to 0.85 eV, though at none in a Mo or W dichalcogenide.", "definitions": "A defect counts as named while its guests stay near their sites and no other atom leaves its own by most of a bond. Other defects of the same atoms, such as swaps, weren't searched in full. Charge transition levels are thermodynamic, between the lowest shapes and spins found at each charge, and include the weakly screened energy of charging a sheet in vacuum. Of the band gaps, only the screened hybrid's and G₀W₀'s have that energy too, so a level just beyond another method's edge (a negative depth) can be inside a free sheet's gap. The screened hybrid's depths can be a few tenths of an eV too large, as its gap is mostly wider than G₀W₀'s and lacks spin–orbit coupling. A substrate or a dielectric would narrow the gap, and make donors and acceptors shallower. A carrier spreads over the cell if its mean weight on the outer half of the atoms is over 60% of that on all. A charge that is only such a carrier isn't counted, and a method that doesn't hold a charge has no value for its levels. A defect that is positive at mid-gap acts as a donor, and one that is negative as an acceptor, while a neutral one may still be a deep trap. There two charges are given where a level lies within 0.1 eV, and a neutral defect's spread carrier counts as given up. The screening length is 2π times the in-plane polarisability. One-electron levels are Kohn–Sham eigenvalues above that method's valence band, aligned by the far atoms with no charge correction. They're among the ten bands on either side of the last filled one, less those that spread over the cell. Without spin or spin–orbit coupling each holds two electrons. HSE06's solid reservoirs have r²SCAN+rVV10's cells, which are scaled to its own minimum unless they hold layers, chains or molecules. In a limit that is rich in one of the host's elements, the monolayer sets the other's, and no further compound is considered. A method in which the monolayer is unstable against its elements has no such limits. Heights count from the bent sheet, and nearest atoms are in Å from the defect's middle, with z along the normal. Moments are Hirshfeld's. A small v is a vacancy.", "notes": ["P_In(+1) ended with another shape in rev-vdW-DF2 than it started with.", "In the screened hybrid the charge -2 is stable over less than 0.15 eV, which is within the method's error."], "host_values": {"lattice_constants_Å": {"HSE06": [4.039], "r²SCAN+rVV10": [4.007], "rev-vdW-DF2": [4.049]}, "bonds_in_HSE06_Å": {"In–Se": [2.65], "In–In": [2.8]}, "band_gap_eV": {"HSE06": 2.27, "screened hybrid": 3.18, "r²SCAN+rVV10": 2.07, "rev-vdW-DF2": 1.46, "r²SCAN+rVV10 with spin–orbit coupling": 2.05, "G₀W₀ from r²SCAN, on HSE06's structure": 3.02}, "valence_band_from_the_vacuum_eV": {"HSE06": -6.43, "screened hybrid": -6.95, "r²SCAN+rVV10": -6.27, "rev-vdW-DF2": -6.16, "r²SCAN+rVV10 with spin–orbit coupling": -6.24}, "static_screening_length_in_r²SCAN+rVV10_Å": 40.1, "carriers_trapped_by_the_perfect_sheet": {"about": "In the same cells and methods, the sheet with no defect was searched for a pair of holes or of electrons that traps itself, from joined atoms and broken bonds, and in HSE06 for a single carrier, from a few distortions. A positive depth means that they are lower trapped than in the band, and a negative one that the state is metastable. No barrier to trapping was calculated, and none of this was checked against a measurement.", "states": [{"carriers": "a hole", "structure_in_HSE06": "No bond is made or broken. The largest moment is 0.09 μB, on Se.", "transition": "(+1/0)", "above_the_valence_band_eV": {"HSE06": -0.24, "screened hybrid": 0.2}}, {"carriers": "two holes", "structure_in_HSE06": "One In lies 1.09 Å outwards from a site of In, with 3 Se at 2.52 Å. One In lies 1.09 Å outwards from a site of In, with 3 Se at 2.52 Å. Those two sites are 2.80 Å apart, one above the other.", "transition": "(+2/0)", "above_the_valence_band_eV": {"HSE06": -0.41, "screened hybrid": -0.05, "r²SCAN+rVV10": -0.74}}]}, "formation_energy_eV_per_formula_unit": {"HSE06": -1.29, "r²SCAN+rVV10": -1.2, "rev-vdW-DF2": -0.89}}, "formation_energy_when_neutral_eV": {"from black P and solid In (I4/mmm)": {"HSE06": 2.42, "r²SCAN+rVV10": 2.46, "rev-vdW-DF2": 2.12, "r²SCAN+rVV10 in the large cell": 2.47}, "on the two limits": "They are lower bounds, since a guest's own compounds with the host's elements may form first, which can raise them by several eV.", "In-rich, with P from black P": {"HSE06": 2.42, "r²SCAN+rVV10": 2.46, "rev-vdW-DF2": 2.12}, "Se-rich, with P from black P": {"HSE06": 1.13, "r²SCAN+rVV10": 1.26, "rev-vdW-DF2": 1.23}}, "charge_with_the_Fermi_level_at_mid_gap": {"HSE06": "0", "screened hybrid": "0", "r²SCAN+rVV10": "0", "rev-vdW-DF2": "0"}, "charges_stable_within_the_gap": {"HSE06": [2, 1, 0], "screened hybrid": [2, 1, 0, -1, -2]}, "charge_transition_levels": [{"transition": "(+2/+1)", "from_the_vacuum_eV": {"HSE06": -6.03, "screened hybrid": -6.18, "r²SCAN+rVV10": -6.13, "rev-vdW-DF2": -6.19, "r²SCAN+rVV10 with spin–orbit coupling": -6.13, "r²SCAN+rVV10 in the large cell": -6.13}, "above_the_valence_band_eV": {"HSE06": 0.4, "screened hybrid": 0.77, "r²SCAN+rVV10": 0.14, "rev-vdW-DF2": -0.03, "r²SCAN+rVV10 with spin–orbit coupling": 0.11, "r²SCAN+rVV10 in the large cell": 0.14}, "below_the_conduction_band_eV": {"HSE06": 1.87, "screened hybrid": 2.41, "r²SCAN+rVV10": 1.93, "rev-vdW-DF2": 1.49, "r²SCAN+rVV10 with spin–orbit coupling": 1.93, "r²SCAN+rVV10 in the large cell": 1.94}}, {"transition": "(+1/0)", "from_the_vacuum_eV": {"HSE06": -5.85, "screened hybrid": -5.93, "r²SCAN+rVV10": -5.85, "rev-vdW-DF2": -5.83, "r²SCAN+rVV10 with spin–orbit coupling": -5.84, "r²SCAN+rVV10 in the large cell": -5.85}, "above_the_valence_band_eV": {"HSE06": 0.58, "screened hybrid": 1.01, "r²SCAN+rVV10": 0.42, "rev-vdW-DF2": 0.33, "r²SCAN+rVV10 with spin–orbit coupling": 0.4, "r²SCAN+rVV10 in the large cell": 0.42}, "below_the_conduction_band_eV": {"HSE06": 1.69, "screened hybrid": 2.16, "r²SCAN+rVV10": 1.65, "rev-vdW-DF2": 1.13, "r²SCAN+rVV10 with spin–orbit coupling": 1.65, "r²SCAN+rVV10 in the large cell": 1.65}}, {"transition": "(0/-1)", "from_the_vacuum_eV": {"HSE06": -3.95, "screened hybrid": -4.08, "r²SCAN+rVV10": -4.04, "r²SCAN+rVV10 with spin–orbit coupling": -4.04, "r²SCAN+rVV10 in the large cell": -4.03}, "above_the_valence_band_eV": {"HSE06": 2.48, "screened hybrid": 2.87, "r²SCAN+rVV10": 2.23, "r²SCAN+rVV10 with spin–orbit coupling": 2.2, "r²SCAN+rVV10 in the large cell": 2.24}, "below_the_conduction_band_eV": {"HSE06": -0.21, "screened hybrid": 0.31, "r²SCAN+rVV10": -0.16, "r²SCAN+rVV10 with spin–orbit coupling": -0.15, "r²SCAN+rVV10 in the large cell": -0.17}}, {"transition": "(-1/-2)", "from_the_vacuum_eV": {"HSE06": -3.85, "screened hybrid": -3.85, "r²SCAN+rVV10": -3.83, "r²SCAN+rVV10 with spin–orbit coupling": -3.82, "r²SCAN+rVV10 in the large cell": -3.82}, "above_the_valence_band_eV": {"HSE06": 2.59, "screened hybrid": 3.09, "r²SCAN+rVV10": 2.44, "r²SCAN+rVV10 with spin–orbit coupling": 2.42, "r²SCAN+rVV10 in the large cell": 2.45}, "below_the_conduction_band_eV": {"HSE06": -0.32, "screened hybrid": 0.09, "r²SCAN+rVV10": -0.37, "r²SCAN+rVV10 with spin–orbit coupling": -0.37, "r²SCAN+rVV10 in the large cell": -0.38}}], "agreement_of_the_methods": "HSE06, r²SCAN+rVV10 and rev-vdW-DF2 agree on the sign of the formation energy from the elements, and span 0.34 eV, or 14% of the largest. HSE06, screened hybrid, r²SCAN+rVV10 and rev-vdW-DF2 agree on its charge at mid-gap. From the vacuum, the 4 functionals' (+2/+1) levels span 0.16 eV, or 7% of HSE06's gap. From the vacuum, the 4 functionals' (+1/0) levels span 0.10 eV, or 4% of HSE06's gap. From the vacuum, the 3 functionals' (0/-1) levels span 0.13 eV, or 6% of HSE06's gap. From the vacuum, the 3 functionals' (-1/-2) levels span 0.02 eV, or 1% of HSE06's gap.", "states": [{"charge": 2, "method": "HSE06", "net_spin_μB": 0, "structure": "One P lies on a site of In, with 3 Se at 2.27 Å and 1 In at 2.77 Å. Around a taken site of In, Se–Se has closed from 4.04 to 3.49 Å (×3).", "Bader_charges_e": ["P +0.21"], "one_electron_levels_in_the_gap_eV": {"HSE06": ["1.79: empty, 59% on Se, 29% on In, 12% on P"], "r²SCAN+rVV10 with spin–orbit coupling": ["1.35 (×2): empty", "1.97 (×2): empty", "2.01 (×4): empty"]}, "charge_correction_eV": 2.7, "nearest_atoms": ["P 0.00 0.00 1.23", "Se 1.74 -1.01 2.27", "Se -1.74 -1.01 2.27", "Se 0.00 2.02 2.27", "In 0.00 0.00 -1.54"]}, {"charge": 1, "method": "HSE06", "net_spin_μB": 1, "structure": "One P lies 0.09 Å inwards and 0.06 Å sideways from a site of In, with 2 Se at 2.28 Å and 1 In at 2.67 Å. From it, that site's other neighbours are 1 Se at 2.79 Å. Around a taken site of In, Se–Se has closed from 4.04 to 3.49 Å.", "largest_moments_μB": ["Se 0.44", "P 0.24", "In 0.08"], "Bader_charges_e": ["P +0.08"], "one_electron_levels_in_the_gap_eV": {"HSE06": ["0.43: up, filled, 58% on Se, 26% on P, 16% on In", "1.61: down, empty, 61% on Se, 21% on In, 18% on P"], "r²SCAN+rVV10 with spin–orbit coupling": ["0.50: filled", "1.24: empty", "1.92: empty"]}, "charge_correction_eV": 0.68, "nearest_atoms": ["P 0.00 0.00 1.24", "Se -1.75 -1.04 2.27", "Se 1.75 -1.04 2.27", "Se 0.00 2.40 2.67", "In 0.00 -0.09 -1.43", "In 4.06 0.17 1.29", "In -4.06 0.17 1.28", "In 1.97 -3.56 1.23", "In -1.97 -3.57 1.22", "In -2.02 3.60 1.47", "In 2.02 3.60 1.47"]}, {"charge": 0, "method": "HSE06", "net_spin_μB": 0, "structure": "One P lies 0.58 Å inwards and 1.32 Å sideways from a site of In, with 2 Se at 2.29 Å and 1 In at 2.56 Å. From it, that site's other neighbours are 1 Se at 3.98 Å. Around a taken site of In, Se–Se has closed from 4.04 to 3.48 Å.", "Bader_charges_e": ["P -0.11"], "one_electron_levels_in_the_gap_eV": {"HSE06": ["0.26: filled, 68% on Se, 24% on In, 8% on P"], "r²SCAN+rVV10 with spin–orbit coupling": ["0.04 (×2): filled", "0.34 (×2): filled"]}, "nearest_atoms": ["P 0.00 -0.66 0.75", "Se -1.74 -0.44 2.23", "Se 1.74 -0.44 2.23", "Se 0.00 2.89 2.56", "In 0.00 0.69 -1.43", "In 2.05 -2.99 1.37", "In -2.05 -2.99 1.37", "In 2.03 -2.91 -1.42", "In -2.03 -2.91 -1.42", "Se 0.00 -4.06 2.66", "Se 2.01 -0.54 -2.62", "Se -2.01 -0.54 -2.62", "In -1.93 4.16 1.50", "In 1.93 4.16 1.50", "In 4.02 0.77 1.26", "In -4.02 0.77 1.26"], "next_states_found": [{"higher_by_eV": {"HSE06": 0.13}, "net_spin_μB": 0, "structure": "One P lies 0.21 Å inwards and 0.06 Å sideways from a site of In, with 2 Se at 2.30 Å and 1 In at 2.59 Å. From it, that site's other neighbours are 1 Se at 3.46 Å. Around a taken site of In, Se–Se has closed from 4.04 to 3.46 Å. The sheet bends by 0.3 Å across the cell."}]}, {"charge": -1, "method": "HSE06", "net_spin_μB": 1, "structure": "One P lies 0.61 Å inwards and 1.22 Å sideways from a site of In, with 1 Se at 2.29 Å and 1 In at 2.52 Å. From it, that site's other neighbours are 2 Se at 2.91 and 4.00 Å. The sheet bends by 0.1 Å across the cell.", "largest_moments_μB": ["P 0.43", "Se 0.30", "Se 0.06"], "Bader_charges_e": ["P -0.28"], "one_electron_levels_in_the_gap_eV": {"HSE06": ["0.08: up, filled, 66% on Se, 34% on In", "0.17: up, filled, 60% on Se, 34% on In, 6% on P", "0.41: up, filled, 64% on Se, 22% on In, 14% on P", "1.08: up, filled, 51% on Se, 35% on P, 13% on In", "0.10: down, filled, 65% on Se, 34% on In", "0.20: down, filled, 64% on Se, 31% on In, 5% on P", "0.53: down, filled, 56% on Se, 23% on P, 20% on In"], "r²SCAN+rVV10 with spin–orbit coupling": ["0.05 (×2): filled", "0.09 (×2): filled", "0.19: filled", "0.23: filled", "0.52: filled", "0.62: filled", "1.13: filled", "2.00: empty"]}, "charge_correction_eV": 0.68, "nearest_atoms": ["P 0.03 -0.61 0.79", "Se 1.78 -0.44 2.24", "In 0.11 0.57 -1.44", "Se 0.01 2.89 2.71", "Se -2.09 -0.58 2.78", "In 1.99 -2.95 1.32", "In -2.07 -2.85 1.52", "In -2.05 -2.89 -1.28", "In 2.01 -2.89 -1.46", "Se -2.04 -0.55 -2.54", "Se 0.01 -4.07 2.66", "In -1.94 4.05 1.57", "In 1.90 4.09 1.51", "In -4.02 0.59 1.53", "In 3.99 0.69 1.21"], "next_states_found": [{"higher_by_eV": {"HSE06": 0.05}, "net_spin_μB": 1, "structure": "One P lies 0.37 Å inwards and 0.47 Å sideways from a site of In, with 1 Se at 2.29 Å and 1 In at 2.53 Å. From it, that site's other neighbours are 2 Se at 3.02 and 3.43 Å. The sheet bends by 0.3 Å across the cell."}]}, {"charge": -2, "method": "HSE06", "net_spin_μB": 0, "structure": "One P lies 0.36 Å from the sheet's middle plane, bridging two atoms, with 1 Se at 2.28 Å and 3 In at 2.49, 2.84 and 2.96 Å. A site of In is empty, and around it Se–Se is 3.77, 4.18 and 4.24 Å, against 4.04 Å in the perfect sheet. The sheet bends by 0.2 Å across the cell.", "Bader_charges_e": ["P -0.52"], "one_electron_levels_in_the_gap_eV": {"HSE06": ["0.02: filled, 66% on Se, 30% on In", "0.15: filled, 66% on Se, 34% on In", "0.27: filled, 70% on Se, 29% on In", "0.42: filled, 83% on Se, 14% on In", "0.56: filled, 54% on Se, 31% on In, 14% on P", "0.97: filled, 43% on Se, 34% on P, 23% on In"], "r²SCAN+rVV10 with spin–orbit coupling": ["0.04 (×2): filled", "0.08 (×2): filled", "0.17 (×2): filled", "0.34 (×2): filled", "0.54 (×2): filled", "0.64 (×2): filled", "1.04 (×2): filled"]}, "charge_correction_eV": 2.71, "nearest_atoms": ["P 0.12 -0.72 0.33", "Se 1.60 -0.38 2.02", "In 0.03 0.68 -1.73", "Se -0.09 2.94 2.62", "In 1.66 -2.50 -1.26", "In -1.98 -2.44 1.51", "Se -2.42 -0.56 3.19", "In 2.15 -2.99 1.45", "In -2.20 -2.76 -1.28", "Se -2.18 -0.46 -2.67", "Se 2.04 -0.48 -3.04", "In -4.02 0.64 1.64", "In 1.79 4.16 1.44", "In -2.04 4.15 1.54", "Se -0.05 -3.92 2.67", "In 3.86 0.72 1.11"], "next_states_found": [{"higher_by_eV": {"HSE06": 0.02}, "net_spin_μB": 0, "structure": "One P lies 0.48 Å inwards and 0.65 Å sideways from a site of In, with 1 Se at 2.30 Å and 2 In at 2.50 and 2.73 Å. From it, that site's other neighbours are 2 Se at 3.53 and 3.78 Å. Of the host's atoms, these have drawn apart: In–Se from 2.65 to 3.21 Å. The sheet bends by 0.3 Å across the cell."}]}], "lowest_neutral_shapes_of_the_search": [{"method": "r²SCAN+rVV10, roughly, in the small cell", "above_the_lowest_eV": 0.0, "net_spin_μB": 0, "structure": "One P lies 0.55 Å inwards and 1.30 Å sideways from a site of In, with 2 Se at 2.30 Å and 1 In at 2.55 Å. From it, that site's other neighbours are 1 Se at 3.86 Å. Around a taken site of In, Se–Se has closed from 4.01 to 3.49 Å."}, {"method": "r²SCAN+rVV10, roughly, in the small cell", "above_the_lowest_eV": 0.03, "net_spin_μB": 0, "structure": "One P lies 0.24 Å inwards and 0.17 Å sideways from a site of In, with 2 Se at 2.30 and 2.32 Å and 1 In at 2.59 Å. From it, that site's other neighbours are 1 Se at 3.36 Å. Around a taken site of In, Se–Se has closed from 4.01 to 3.42 Å. The sheet bends by 0.1 Å across the cell."}], "run_times": ["r²SCAN+rVV10 single point in our DFT code (36 atoms): 12 s on 4 vCPUs (AMD EPYC).", "r²SCAN+rVV10 rough relaxations of the search, up to eight in turn, in our DFT code, 17 runs (36 atoms): 50 to 3,377 s each on 4 vCPUs (AMD EPYC, Intel Xeon).", "relaxations with a learned potential, and not DFT (36 atoms): 9 s on one shared H100.", "relaxations with the learned potential PET-MAD, and not DFT (36 atoms): 50 s on 16 vCPUs (Intel Xeon).", "r²SCAN+rVV10 single point in our DFT code, 7 runs (144 atoms): 69 to 253 s each on 16 vCPUs (AMD EPYC, Intel Xeon).", "r²SCAN+rVV10 relaxation in our DFT code, 10 runs (144 atoms): 141 to 675 s each on 16 vCPUs (AMD EPYC, AMD EPYC 9755, Intel Xeon).", "HSE06 single point in our DFT code (144 atoms): 15 s on one H200.", "HSE06 relaxation in our DFT code, 15 runs (144 atoms): 19 to 44 s each on one H100.", "HSE06 relaxation in our DFT code, 5 runs (144 atoms): 657 to 3,213 s each on 16 vCPUs (AMD EPYC, Intel Xeon, Intel Xeon 6975P-C).", "HSE06 search for a lower electronic state in our DFT code, 7 runs (144 atoms): 50 to 64 s each on one H100.", "r²SCAN+rVV10 search for a lower electronic state in our DFT code, 5 runs (144 atoms): 270 to 1,153 s each on 16 vCPUs (AMD EPYC, Intel Xeon).", "screened hybrid single point in our DFT code (144 atoms): 53 s on one H200.", "screened hybrid single point with a search for a lower electronic state in our DFT code, 5 runs (144 atoms): 70 to 184 s each on one H100.", "rev-vdW-DF2 single point in our DFT code (144 atoms): 48 s on 16 vCPUs (AMD EPYC).", "rev-vdW-DF2 relaxation with a search for a lower electronic state in our DFT code, 5 runs (144 atoms): 250 to 1,831 s each on 16 vCPUs (Intel Xeon).", "r²SCAN+rVV10 spin–orbit single point in our DFT code (144 atoms): 18 s on one H200.", "r²SCAN+rVV10 spin–orbit single point with a search for a lower electronic state in our DFT code, 5 runs (144 atoms): 18 to 55 s each on one H100.", "r²SCAN+rVV10 single point in our DFT code (256 atoms): 119 s on 32 vCPUs (AMD EPYC).", "r²SCAN+rVV10 relaxation in our DFT code, 5 runs (256 atoms): 20 to 45 s each on one H100.", "r²SCAN+rVV10 search for a lower electronic state in our DFT code, in which at least one calculation stopped for want of memory, 2 runs (144 atoms): 191 to 480 s each on 16 vCPUs (AMD EPYC, Intel Xeon).", "r²SCAN+rVV10 search for a lower electronic state in our DFT code, 2 runs (144 atoms): 16 to 17 s each on one H100."]}